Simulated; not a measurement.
{"formula": "Cs4Cd2PbGe", "space_group": "Amm2", "property": "Bader charges", "method": {"name": "r²SCAN, with Bader's analysis of the density", "program": "our DFT code", "known_error": "In our tests on over 100 crystals, our DFT code's and VASP's mean charges of an element differed by 0.01 e in the median, and by about 0.3 e at most, in perchlorates, where our DFT code's match a calculation with all the electrons."}, "notes": ["A Bader charge is not an oxidation state: in a salt it's usually smaller, and in an alloy it also counts how the atoms share the space.", "Our own script averages the atoms' charges, and gives any maximum of the density on a bond between two like atoms of a non-metal or metalloid to those atoms.", "The values leave out spin–orbit coupling.", "The remaining notes are on the crystal's structure and ground state.", "Without spin–orbit coupling, the gap in r²SCAN of a compound of Pb, Bi or Po can be far wider than the real one, as it is in PbTe and Bi₂Te₃."], "structure": {"cell": {"a": 6.976, "b": 11.953, "c": 8.611}, "sites": [["Cs", "4d", 0, 0.1646, 0], ["Cs", "4e", 0.5, 0.1708, 0.2926], ["Cd", "4c", 0.2669, 0, 0.6656], ["Pb", "2a", 0, 0, 0.4166], ["Ge", "2b", 0.5, 0, 0.9014]], "relaxed_in": "r²SCAN", "starting_structure": "a calculated one from the Open Quantum Materials Database"}, "values": {"mean_charges_e": {"Cs": 0.66, "Cd": -0.25, "Pb": -1.07, "Ge": -1.08}, "mean_basin_volumes_Å3": {"Cs": 44.5, "Cd": 39.1, "Pb": 56.2, "Ge": 46.6}}, "ground_state": {"method": "r²SCAN", "program": "our DFT code", "energy_above_hull_meV_per_atom": 1, "magnetic_order": "none"}, "run_times": {"this_property": ["Our DFT code, r²SCAN single point with Bader charges (8 atoms, 128 k-points): 41 s on 4 vCPUs (Intel Xeon)."]}}